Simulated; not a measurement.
{"material": "amorphous SiO₂/largely crystalline HfO₂ with an oxide layer of 50% Ba and 50% Nd", "family": "dipole layers between amorphous silica and largely crystalline hafnia", "design": {"dopant": "Ba", "codopant": "Nd", "share": 50}, "added_cations_1e14_per_cm2": {"Ba": 3.63, "Nd": 3.63}, "method": "Learned potentials made this structure. NEP89 quenched the two films, and PET-MAD relaxed them, and then, with every mass set to 25 u, melted the middle of the stack at 5000 K, held it at 3200 K for 4.5 ps, cooled it to 1400 K in 9 ps and then to 100 K, and relaxed it. r²SCAN in our DFT code at 500 eV (PAW, Γ point, dipole correction) then relaxed it for up to 12 steps, towards 0.12 eV/Å. Atoms tagged 0 stayed where the potentials put them, and those tagged 2 moved as one body. The undoped stacks' and crystalline oxides' values were calculated beforehand in our DFT code, with the same PAW files. A threshold shift is the vacuum step of a blank, which is the same stack with a layer of HfO₂, less this stack's. The learned potential is poor for open 4f shells, so it melted La in place of Nd, and only the DFT relaxation tells the two apart. There Nd is trivalent, with its 4f electrons held in the core, so their levels are left out of the gap.", "check_against_measurements": "This method missed its check: for six elements, differences between mean shifts were 0.32 V off, where 0.25 was allowed and predicting no change gives 0.44. That supports a large change's direction, and not its size. The other quantities are unchecked. No measured shift was compared for Ba. No measured shift was compared for Nd.", "limits": "There is no silicon channel, gate metal or fixed charge, and the layer was put at the interface by hand. The potentials have no explicit long-range electrostatics. PET-MAD's energies favour large dipoles more than r²SCAN's do, so it probably exaggerates differences between layers. The slab's free faces can set its gap. The melt's height is fixed by an assumed volume for each oxide, which the added thickness mostly repeats.", "note": "This is one small glass. Its step scatters from glass to glass by 0.6 to 1.2 V, depending on the layer, so only the mean of many is a prediction. A state's shares are as our DFT code divides it among the atoms, and another division would give other shares.", "caution": "Some of these results are doubtful; see the notes after them.", "zero_of_the_shifts": "The blank only adds HfO₂ to HfO₂, which should shift nothing, yet its vacuum step lies 0.26 ± 0.05 V from that of the stack with no layer, for an unknown cause. So the zero of these shifts is unsure by about that much, and those from the blank were mostly more negative than the measured ones.", "threshold_shift_of_all_cells_V": {"mean": -1.04, "standard_error": 0.076, "cells": 128, "mean_from_the_stack_with_no_layer": -0.775}, "r2SCAN": {"vacuum_step_hafnia_less_silica_eV": -1.438, "slab_gap_eV": 3.753, "highest_filled_state_shares": {"O": 0.94, "Si": 0.04, "Hf": 0.01, "Ba": 0.01, "Nd": 0.0}, "lowest_empty_state_shares": {"O": 0.41, "Si": 0.0, "Hf": 0.58, "Ba": 0.0, "Nd": 0.01}, "threshold_shift_V": 0.023, "largest_force_left_eV_per_angstrom": 0.111, "dopants": {"Ba": {"effective_coordination_number": 4.39, "oxygen_bond_angstrom": 2.634, "share_of_its_oxygens_on_Si": 0.92, "share_of_its_oxygens_on_Hf": 0.0}, "Nd": {"effective_coordination_number": 5.93, "oxygen_bond_angstrom": 2.407, "share_of_its_oxygens_on_Si": 0.38, "share_of_its_oxygens_on_Hf": 0.76}}, "Si_O_Si_bridges": 40, "oxygens_on_one_Si": 16, "O_O_bonds": 0}, "structure_from_the_learned_potentials": {"cell_angstrom": [10.5, 10.5, 30.0], "elements": "O O O O O Si Si O Si Si Si O Si Si O O O Si O Si Si O O Si Si Si O O O O O Si O O O O O O O O Si O O O Si O O O O O O O O Si O O O Si Si O Si Si Si O Si O Si O O O O O Hf O O O Hf O Hf O O O O O O O Hf O O O Hf Hf O O O O Hf O O O O O O Hf Hf O Hf O Hf O O Hf O O Hf Hf O O Hf O Hf O Hf O Hf O Hf O O Hf O Hf O O Hf O O O O O O O Hf Hf O O Ba O Nd O O Ba O Nd Ba O Nd O Ba Nd O O", "tags": "101011000000111100101101001100010011001110100001010111001011010010110110211222221212112212212221212111111112222111222112211211122212121221211211111111111111111111", "positions_angstrom": [[1.742, 9.454, 11.668], [6.463, 9.793, 5.458], [4.758, 5.467, 11.504], [7.145, 3.904, 5.839], [5.774, 6.19, 17.182], [9.452, 0.737, 9.241], [5.062, 9.721, 6.296], [4.737, 3.018, 6.382], [2.286, 0.317, 6.376], [1.471, 7.931, 7.645], [6.609, 5.971, 8.732], [3.157, 4.156, 8.112], [7.806, 0.879, 17.044], [6.316, 5.997, 11.779], [1.242, 8.176, 9.257], [2.844, 0.912, 13.132], [5.326, 6.929, 8.357], [5.747, 4.28, 6.574], [2.395, 5.735, 10.108], [3.699, 2.698, 7.572], [3.056, 10.392, 11.883], [4.896, 2.494, 11.477], [3.79, 0.089, 5.74], [2.085, 1.617, 14.369], [8.681, 3.822, 6.407], [6.807, 9.943, 8.726], [10.139, 10.078, 10.107], [2.547, 6.132, 12.658], [4.597, 8.189, 6.187], [6.177, 4.528, 8.125], [0.676, 4.201, 8.751], [3.88, 2.123, 10.327], [8.748, 3.639, 8.027], [8.982, 10.395, 5.519], [8.58, 1.026, 18.54], [6.935, 5.924, 10.274], [1.889, 9.407, 7.088], [8.011, 6.479, 8.011], [9.796, 2.16, 9.906], [7.787, 0.636, 9.303], [2.166, 4.333, 9.359], [4.516, 2.015, 8.791], [6.227, 7.612, 12.101], [9.978, 0.842, 7.735], [9.97, 1.032, 6.12], [5.452, 10.163, 7.836], [8.366, 7.775, 5.696], [2.57, 3.145, 10.38], [2.732, 6.909, 7.393], [4.52, 9.707, 12.157], [0.962, 0.732, 5.512], [10.233, 7.908, 11.567], [3.183, 0.665, 10.487], [3.354, 6.323, 11.306], [9.45, 2.54, 5.76], [2.49, 1.681, 7.25], [5.345, 6.334, 14.646], [7.912, 9.303, 6.037], [4.764, 6.797, 16.026], [6.223, 9.225, 10.069], [9.066, 6.73, 6.751], [0.608, 8.831, 10.607], [4.341, 6.862, 7.047], [4.889, 5.607, 6.142], [5.25, 8.59, 11.229], [9.337, 5.275, 6.069], [9.747, 3.706, 9.32], [3.957, 7.733, 10.72], [0.046, 7.358, 7.081], [1.591, 3.138, 14.091], [9.28, 4.526, 10.574], [7.828, 9.237, 7.671], [9.486, 9.367, 23.002], [1.275, 4.096, 18.784], [3.775, 7.478, 18.799], [0.099, 0.618, 22.722], [6.817, 7.617, 24.093], [5.666, 2.367, 24.532], [4.226, 2.366, 23.012], [2.858, 9.359, 24.474], [1.502, 5.761, 20.687], [0.414, 5.868, 24.538], [1.127, 0.56, 18.994], [5.666, 5.871, 24.532], [0.856, 0.685, 14.871], [9.27, 2.323, 20.818], [6.818, 4.118, 24.098], [2.857, 5.862, 24.486], [3.484, 9.372, 20.818], [0.099, 4.116, 22.725], [9.483, 2.368, 23.004], [2.668, 7.48, 20.498], [2.821, 0.616, 22.527], [5.346, 4.116, 22.716], [2.858, 2.358, 24.491], [6.753, 5.848, 20.671], [9.485, 5.868, 23.001], [3.969, 2.279, 20.705], [0.414, 2.365, 24.542], [3.608, 0.366, 18.377], [6.377, 0.083, 17.23], [6.045, 0.06, 19.769], [8.703, 1.396, 13.044], [5.191, 9.366, 18.315], [0.098, 5.896, 19.174], [6.762, 2.482, 20.47], [2.25, 7.586, 17.333], [5.348, 7.614, 22.706], [4.229, 5.864, 23.011], [2.824, 7.604, 22.526], [8.105, 2.371, 24.47], [7.993, 7.504, 20.297], [3.23, 6.11, 16.23], [0.454, 2.182, 17.097], [1.566, 7.613, 24.111], [1.564, 4.112, 24.118], [8.074, 4.117, 22.513], [1.204, 7.779, 19.172], [5.335, 5.909, 19.187], [8.074, 0.622, 22.513], [6.815, 0.618, 24.095], [9.317, 5.885, 20.889], [2.706, 0.72, 20.334], [8.105, 9.368, 24.462], [2.676, 4.086, 20.368], [6.666, 4.357, 18.689], [7.803, 0.673, 20.419], [2.822, 4.105, 22.534], [0.415, 9.365, 24.539], [4.231, 9.364, 23.004], [8.823, 6.827, 18.584], [1.566, 0.614, 24.113], [6.29, 7.929, 19.25], [0.102, 7.618, 22.717], [7.895, 4.132, 20.373], [5.666, 9.367, 24.525], [8.106, 5.871, 24.465], [0.749, 6.24, 17.22], [8.076, 7.615, 22.51], [8.785, 9.353, 20.765], [4.008, 4.296, 18.839], [5.344, 0.618, 22.71], [0.035, 2.384, 19.143], [1.769, 0.581, 17.005], [2.994, 1.735, 15.765], [8.717, 0.216, 15.92], [9.439, 9.641, 13.534], [9.291, 4.131, 18.817], [9.416, 2.284, 14.903], [9.736, 4.563, 15.471], [7.037, 4.972, 12.738], [0.0, 5.56, 12.452], [7.459, 2.454, 16.631], [1.474, 4.282, 16.31], [4.351, 4.195, 13.67], [1.469, 2.408, 20.623], [7.994, 5.124, 16.879], [1.578, 9.206, 16.547], [7.392, 2.707, 11.316], [5.406, 2.345, 18.604], [4.436, 8.351, 16.542], [4.023, 5.891, 20.881]]}, "structure_after_r2SCAN": {"cell_angstrom": [10.5, 10.5, 30.0], "elements": "O O O O O Si Si O Si Si Si O Si Si O O O Si O Si Si O O Si Si Si O O O O O Si O O O O O O O O Si O O O Si O O O O O O O O Si O O O Si Si O Si Si Si O Si O Si O O O O O Hf O O O Hf O Hf O O O O O O O Hf O O O Hf Hf O O O O Hf O O O O O O Hf Hf O Hf O Hf O O Hf O O Hf Hf O O Hf O Hf O Hf O Hf O Hf O O Hf O Hf O O Hf O O O O O O O Hf Hf O O Ba O Nd O O Ba O Nd Ba O Nd O Ba Nd O O", "tags": "101011000000111100101101001100010011001110100001010111001011010010110110211222221212112212212221212111111112222111222112211211122212121221211211111111111111111111", "positions_angstrom": [[1.687, 9.326, 11.605], [6.463, 9.793, 5.458], [4.669, 5.469, 11.518], [7.145, 3.904, 5.839], [4.999, 5.618, 16.84], [9.433, 0.756, 9.242], [5.062, 9.721, 6.296], [4.737, 3.018, 6.382], [2.286, 0.317, 6.376], [1.471, 7.931, 7.645], [6.609, 5.971, 8.732], [3.157, 4.156, 8.112], [7.047, 0.544, 16.676], [6.207, 6.014, 11.818], [1.187, 8.165, 9.243], [2.633, 0.842, 13.078], [5.326, 6.929, 8.357], [5.747, 4.28, 6.574], [2.431, 5.769, 9.973], [3.699, 2.698, 7.572], [2.916, 10.34, 11.822], [4.79, 2.376, 11.48], [3.79, 0.089, 5.74], [1.618, 1.364, 14.231], [8.681, 3.822, 6.407], [6.807, 9.943, 8.726], [10.077, 10.071, 10.093], [2.313, 6.076, 12.497], [4.597, 8.189, 6.187], [6.177, 4.528, 8.125], [0.676, 4.201, 8.751], [3.801, 2.063, 10.294], [8.748, 3.639, 8.027], [8.982, 10.395, 5.519], [7.795, 0.631, 18.196], [6.839, 5.953, 10.295], [1.889, 9.407, 7.088], [8.011, 6.479, 8.011], [9.781, 2.175, 9.912], [7.762, 0.66, 9.274], [2.16, 4.342, 9.341], [4.516, 2.015, 8.791], [6.126, 7.658, 12.115], [9.978, 0.842, 7.735], [9.97, 1.032, 6.12], [5.452, 10.163, 7.836], [8.366, 7.775, 5.696], [2.558, 3.164, 10.388], [2.732, 6.909, 7.393], [4.42, 9.728, 12.098], [0.962, 0.732, 5.512], [10.043, 7.88, 11.48], [3.04, 0.639, 10.427], [3.26, 6.325, 11.254], [9.45, 2.54, 5.76], [2.49, 1.681, 7.25], [4.762, 6.007, 14.322], [7.912, 9.303, 6.037], [4.087, 6.375, 15.689], [6.218, 9.235, 10.089], [9.066, 6.73, 6.751], [0.503, 8.786, 10.587], [4.341, 6.862, 7.047], [4.889, 5.607, 6.142], [5.155, 8.606, 11.184], [9.337, 5.275, 6.069], [9.749, 3.716, 9.318], [3.899, 7.727, 10.679], [0.046, 7.358, 7.081], [1.087, 2.873, 13.936], [9.253, 4.563, 10.541], [7.828, 9.237, 7.671], [8.582, 8.864, 22.68], [0.422, 3.629, 18.499], [2.968, 6.982, 18.453], [-0.805, 0.114, 22.4], [5.913, 7.113, 23.771], [4.762, 1.864, 24.21], [3.323, 1.862, 22.691], [1.954, 8.855, 24.153], [0.658, 5.291, 20.372], [-0.49, 5.364, 24.216], [0.32, 0.052, 18.68], [4.763, 5.367, 24.21], [0.398, 0.359, 14.576], [8.437, 1.826, 20.502], [5.914, 3.614, 23.776], [1.953, 5.358, 24.164], [2.654, 8.874, 20.519], [-0.805, 3.612, 22.404], [8.579, 1.864, 22.683], [1.855, 6.986, 20.163], [1.917, 0.112, 22.205], [4.442, 3.612, 22.394], [1.954, 1.854, 24.169], [5.903, 5.358, 20.316], [8.581, 5.364, 22.679], [3.118, 1.779, 20.393], [-0.49, 1.861, 24.22], [2.834, -0.112, 18.108], [5.566, -0.149, 16.923], [5.275, -0.417, 19.444], [8.178, 1.193, 12.7], [4.452, 8.943, 17.955], [-0.726, 5.432, 18.847], [5.938, 1.968, 20.206], [1.468, 7.118, 17.013], [4.444, 7.11, 22.385], [3.325, 5.36, 22.69], [1.92, 7.1, 22.204], [7.201, 1.867, 24.148], [7.146, 7.003, 19.943], [2.519, 5.728, 15.84], [-0.246, 1.714, 16.813], [0.662, 7.109, 23.79], [0.66, 3.609, 23.796], [7.17, 3.614, 22.191], [0.394, 7.32, 18.856], [4.507, 5.386, 18.822], [7.17, 0.118, 22.191], [5.911, 0.114, 23.774], [8.465, 5.393, 20.56], [1.853, 0.214, 20.033], [7.201, 8.864, 24.141], [1.817, 3.605, 20.05], [5.819, 3.797, 18.381], [7.025, 0.186, 20.089], [1.918, 3.601, 22.212], [-0.489, 8.861, 24.217], [3.327, 8.86, 22.682], [7.991, 6.32, 18.243], [0.662, 0.11, 23.792], [5.474, 7.451, 18.876], [-0.802, 7.114, 22.396], [7.048, 3.632, 20.042], [4.762, 8.864, 24.204], [7.202, 5.368, 24.143], [0.009, 5.783, 16.914], [7.172, 7.112, 22.188], [7.954, 8.849, 20.449], [3.139, 3.782, 18.498], [4.44, 0.114, 22.389], [-0.79, 1.892, 18.813], [1.086, 0.136, 16.73], [2.37, 1.47, 15.719], [7.956, -0.165, 15.568], [8.319, 9.306, 12.979], [8.458, 3.639, 18.499], [8.917, 1.814, 14.663], [9.138, 4.018, 15.321], [7.102, 5.116, 12.749], [-0.31, 5.571, 12.56], [6.862, 2.125, 16.221], [0.822, 3.808, 16.148], [3.718, 3.903, 13.369], [0.624, 1.915, 20.304], [7.236, 4.511, 16.578], [0.902, 8.771, 16.236], [7.231, 2.844, 11.127], [4.547, 1.82, 18.422], [3.86, 7.927, 16.23], [3.179, 5.381, 20.545]]}, "notes_on_the_results": {"known_limit": "Where our DFT code holds a lanthanide's 4f shell in the core, it uses pslibrary's PAW files with an added f projector. That projector was set by agreement with VASP, so a repeat in VASP isn't wholly independent. "}, "run_times": ["melt and quench of 2 cells with the learned potential PET-MAD, 64 runs (162 atoms): 2,136 to 4,537 s each on 4 vCPUs (AMD EPYC, Intel Xeon).", "r²SCAN relaxation in our DFT code, 128 runs (162 atoms): 134 to 1,223 s each on 16 vCPUs (AMD EPYC, Intel Xeon).", "HSE06 single point in our DFT code, 4 runs (162 atoms): 414 to 756 s each on 16 vCPUs (AMD EPYC, Intel Xeon)."]}